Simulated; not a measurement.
{"formula": "Zr3Pd2Cu", "space_group": "P4/mmm", "property": "relaxed structure and formation energy", "method": {"name": "r²SCAN", "program": "dft", "known_error": "On alloys and other crystals with few anions or none in our tests, it missed measured formation enthalpies by 0.05 eV per atom and volumes by 1.5% on average. Its competing phases and elements may have used any of our builds. Put on one zero, their energies agreed within 0.13 meV per atom in nine of ten, but about one magnetic run in fifty ended in another state."}, "notes": ["A learned potential took the relaxation's first steps, and DFT finished it. No distortion of lower symmetry was looked for, except any that an order of spins or orbitals brings, so the crystal may be unstable against one.", "The hull is built from a list of measured and predicted phases of these elements, in the same method. Most of those were relaxed by a learned potential and then loosely by DFT, which in a few left the potential's cell as it was.", "In our tests the cohesive energies of 22 transition metals missed by 0.4 eV per atom on average, and a compound carries its elements' errors in proportion.", "The states at the Fermi level are averaged over about 0.1 eV.", "A label such as Zr1 counts that element's sites, in the structure's order.", "The formation energy is relative to ω-Zr (lower in r²SCAN than its usual form), fcc Pd (ferromagnetic in r²SCAN, unlike the real metal; the moments lower that metal by about 10 meV per Pd atom) and fcc Cu.", "Our list of phases has no other structure of this formula, so none was compared."], "structure": {"cell": {"a": 3.397, "c": 9.412}, "sites": [["Zr", "1a", 0, 0, 0], ["Zr", "2g", 0, 0, 0.3394], ["Pd", "2h", 0.5, 0.5, 0.1691], ["Cu", "1d", 0.5, 0.5, 0.5]], "relaxed_in": "r²SCAN", "before_relaxation": {"source": "a calculated one from the Alexandria database", "space_group": "P4/mmm", "cell": {"a": 3.446, "c": 9.332}, "sites": [["Zr", "1a", 0, 0, 0], ["Zr", "2g", 0, 0, 0.339], ["Pd", "2h", 0.5, 0.5, 0.1687], ["Cu", "1d", 0.5, 0.5, 0.5]]}}, "values": {"formation_energy_eV_per_atom": -0.426, "energy_above_hull_meV_per_atom": 85, "cohesive_energy_eV_per_atom": 5.29, "band_gap_eV": 0.0, "states_at_fermi_level_per_eV_per_atom": 1.05, "unenhanced_sommerfeld_coefficient_mJ_per_K2_per_mol_of_atoms": 2.47, "density_g_per_cm3": 8.41, "volume_Å3_per_atom": 18.11, "magnetic_order": "none", "dimensions_of_bonding": 3, "is_polar": false, "nearest_neighbours_Å": {"Zr–Cu": 2.84, "Zr–Pd": 2.88}, "neighbours": {"Zr1": "8 Pd at 2.88 Å and 6 Zr (2 at 3.19 and 4 at 3.40 Å)", "Zr2": "4 Cu at 2.84 Å, 4 Pd at 2.89 Å and 6 Zr (1 at 3.02, 1 at 3.19 and 4 at 3.40 Å)", "Pd": "8 Zr (4 at 2.88 and 4 at 2.89 Å), 1 Cu at 3.11 Å and 5 Pd (1 at 3.18 and 4 at 3.40 Å)", "Cu": "8 Zr at 2.84 Å and 2 Pd at 3.11 Å"}, "shortest_distances_of_other_pairs_Å": {"Cu–Cu": 3.4}, "lowest_mixture_of_other_formulas": [{"formula": "ZrPd", "space_group": "Cmcm", "share_of_atoms": 0.567, "formation_energy_eV_per_atom": -0.68, "structure_is_from": "the Materials Project"}, {"formula": "Zr7Cu10", "space_group": "Cmce", "share_of_atoms": 0.283, "formation_energy_eV_per_atom": -0.183, "structure_is_from": "the Materials Project"}, {"formula": "Zr2Pd", "space_group": "I4/mmm", "share_of_atoms": 0.15, "formation_energy_eV_per_atom": -0.49, "structure_is_from": "the Materials Project"}], "energy_above_that_mixture_meV_per_atom": 85}, "notes_on_the_results": {"notes": ["No lower state came from starting with parallel or opposed spins."]}, "run_times": {"relaxation_and_ground_state": ["The learned potential PET-MAD, first guess at the structure, which DFT may not use (6 atoms): 12 s on 4 vCPUs (AMD EPYC).", "r²SCAN single point, 17 runs: from 8 s (6 atoms, 288 k-points, light settings) to 43 s (12 atoms, 144 k-points, spin-polarised, light settings) on 4 vCPUs (AMD EPYC), summing to 5.2 min.", "r²SCAN relaxation (6 atoms, 324 k-points, 6 steps): 20 s on 4 vCPUs (AMD EPYC).", "r²SCAN relaxation (6 atoms, 800 k-points, 5 steps): 12 s on 16 vCPUs (AMD EPYC).", "r²SCAN single point with band energies (6 atoms, 384 k-points, bands at 205 k-points): 16 s on 4 vCPUs (AMD EPYC).", "Together these used 27 vCPU-minutes."]}}